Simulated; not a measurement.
{"formula": "Sr2AuP", "space_group": "P2_1/m", "property": "Seebeck coefficient against doping and temperature", "of": {"carriers": "holes"}, "method": {"name": "Boltzmann equation at a constant relaxation time, on HSE06's bands with spin–orbit coupling", "program": "The DFT code and BoltzTraP2 26.3.1", "known_error": "In our tests on 16 doped crystals with gaps under 1 eV in r²SCAN, it missed 66 measured coefficients by 20 μV/K in the median, and nine in ten by under 70. Our tests had bands that were fitted to HSE06's levels at fewer k-points."}, "notes": ["Each mass is that of one parabolic band with as many holes and the same conductivity or Seebeck coefficient. Those are of the holes alone, and count the undoped crystal's own among them.", "The values without an axis are for grains of all orientations side by side. In so low a symmetry the axes are the conductivity's principal ones, which are found anew at each doping and temperature.", "While one sign of carrier conducts, the coefficient depends on how the relaxation time changes with energy, and not on its length. The second set of values has scattering in proportion to the density of states, which in doped crystals missed measurements by more, nearly always falling short, and sometimes had the wrong sign.", "Doping only moves the Fermi level in the static crystal's bands, which is crude at 10²¹ per cm³. Phonon drag and polarons are left out, and whether the crystal can be so doped or so heated isn't calculated."], "caution": "Some of these results are doubtful; see the notes after them.", "structure": {"cell": {"a": 6.126, "b": 4.659, "c": 8.18, "beta": 109.82}, "sites": [["Sr", "2e", 0.2263, 0.25, 0.4338], ["Sr", "2e", 0.2398, 0.25, 0.9323], ["Au", "2e", 0.6841, 0.25, 0.7945], ["P", "2e", 0.6745, 0.25, 0.295]], "relaxed_in": "r²SCAN+rVV10", "starting_structure": "a calculated one from the Alexandria database"}, "values": {"net_doping_per_cm3": [1e+18, 1e+19, 1e+20, 1e+21], "seebeck_coefficient_microvolt_per_K": {"300 K": [559, 364, 191, 76], "600 K": [688, 491, 299, 137], "900 K": [684, 552, 357, 174]}, "seebeck_coefficient_with_scattering_by_density_of_states_microvolt_per_K": {"300 K": [462, 266, 96, 28], "600 K": [586, 388, 200, 70], "900 K": [424, 462, 271, 112]}, "seebeck_coefficient_by_axis_microvolt_per_K": {"best conducting": {"300 K": [549, 354, 181, 63], "600 K": [669, 471, 279, 168], "900 K": [598, 528, 333, 204]}, "second": {"300 K": [543, 348, 174, 101], "600 K": [668, 470, 279, 118], "900 K": [766, 593, 396, 150]}, "third": {"300 K": [618, 423, 243, 65], "600 K": [741, 543, 348, 122], "900 K": [705, 535, 340, 161]}}, "conductivity_over_relaxation_time_1e18_per_ohm_m_s": {"300 K": [0.038, 0.37, 3.4, 23], "600 K": [0.027, 0.27, 2.6, 22], "900 K": [0.024, 0.22, 2.2, 19]}, "conductivity_over_relaxation_time_by_axis_1e18_per_ohm_m_s": {"best conducting": {"300 K": [0.052, 0.51, 4.5, 27], "600 K": [0.033, 0.33, 3.2, 24], "900 K": [0.027, 0.25, 2.4, 23]}, "second": {"300 K": [0.042, 0.42, 3.6, 24], "600 K": [0.026, 0.26, 2.5, 23], "900 K": [0.023, 0.23, 2.3, 20]}, "third": {"300 K": [0.019, 0.2, 2.1, 20], "600 K": [0.022, 0.22, 2.3, 18], "900 K": [0.02, 0.19, 1.9, 16]}}, "undoped_seebeck_coefficient_microvolt_per_K": {"600 K": -466, "900 K": -326}, "undoped_seebeck_coefficient_with_scattering_by_density_of_states_microvolt_per_K": {"600 K": -874, "900 K": -609}, "undoped_seebeck_coefficient_by_axis_microvolt_per_K": {"best conducting": {"600 K": -748, "900 K": -538}, "second": {"600 K": 40, "900 K": 102}, "third": {"600 K": 322, "900 K": 102}}, "undoped_conductivity_over_relaxation_time_1e18_per_ohm_m_s": {"600 K": 0.00012, "900 K": 0.01}, "undoped_conductivity_over_relaxation_time_by_axis_1e18_per_ohm_m_s": {"best conducting": {"600 K": 0.00026, "900 K": 0.02}, "second": {"600 K": 5.8e-05, "900 K": 0.0055}, "third": {"600 K": 5.5e-05, "900 K": 0.0045}}, "undoped_carriers_of_each_sign_per_cm3": {"600 K": 1300000000000000.0, "900 K": 1.2e+17}, "fermi_level_below_the_valence_band_top_eV": {"300 K": [-0.1, -0.04, 0.03, 0.15], "600 K": [-0.27, -0.15, -0.03, 0.13], "900 K": [-0.48, -0.3, -0.12, 0.09]}, "conductivity_mass_in_electron_masses": {"300 K": [0.74, 0.75, 0.83, 1.2], "600 K": [1.0, 1.0, 1.1, 1.3], "900 K": [1.3, 1.3, 1.3, 1.5]}, "seebeck_mass_in_electron_masses": {"300 K": [1.7, 1.7, 1.9, 2.6], "600 K": [2.3, 2.3, 2.3, 2.7], "900 K": [2.5, 2.5, 2.5, 2.6]}, "highest_power_factor_over_relaxation_time_1e10_W_per_m_K2_s": {"300 K": 15, "600 K": 41, "900 K": 59}, "doping_at_that_power_factor_per_cm3": {"300 K": 3e+20, "600 K": 1e+21, "900 K": 1e+21}, "seebeck_coefficient_at_that_power_factor_microvolt_per_K": {"300 K": 121, "600 K": 137, "900 K": 174}, "gap_of_these_bands_eV": 1.18}, "ground_state": {"method": "r²SCAN+rVV10", "program": "dft", "energy_above_hull_meV_per_atom": 37, "magnetic_order": "none"}, "notes_on_the_results": {"notes": ["HSE06's levels were calculated at every k-point. A rough fit to them, from r²SCAN's bands, served only to choose the first of those k-points.", "The bands have a gap of 1.18 eV, against a gap of 0.98 eV in r²SCAN with spin–orbit coupling.", "Within 0.3 eV of their top, the valence bands have maxima at a point near k = (0.42, 0, −0.69) (2 valleys), at a point near k = (0.14, 0, 0.42) (2 valleys, 0.05 eV lower) and at a point near k = (0.26, 0, −0.56) (2 valleys, 0.17 eV lower). Here k is in the reciprocal axes of the conventional cell. Valleys with a barrier of under 15 meV between them count as one. Where two bands cross, the interpolation can make the crossing look like a valley.", "The sums count the calculated bands' states within 1.2 eV of the band edges, with BoltzTraP2's limit on the Fermi function's argument (fd._FD_XMAX) set to 60. For the second set, our script finds the mean squared velocity at each energy in bins of 0.005 meV, on up to eight randomly shifted k-meshes.", "BoltzTraP2 interpolated the bands from 616 k-points that symmetry leaves distinct, and misses further points near the edges by about 1 meV. As a check, the sums were repeated with those further points in the interpolation, with other random shifts. That changes the given tables of Seebeck coefficients and conductivities by 1% or less, with a coefficient's size taken as at least 86 μV/K and at most 500.", "The undoped crystal's own electrons and holes change the coefficient by 10 μV/K or more up to 10¹⁸ per cm³ at 900 K, and the second set's often at heavier doping and lower temperature too. Those values hang on the gap, and on giving electrons and holes the same relaxation time.", "The undoped values hang on the gap, and the coefficient above all on the assumption that electrons and holes have the same relaxation time. At 600 K they hold only for a perfect crystal, since a real one's defects can outnumber so few carriers. At 300 K so few carriers cross the gap that they aren't given.", "The highest power factor is sought among the dopings of 10¹⁷ to 10²¹ per cm³ that give the coefficient the carriers' own sign, and leave the Fermi level within 0.5 eV of the gap. At 600 and 900 K it is still rising at one of those limits.", "The remaining notes are on the crystal's structure and ground state.", "An estimate puts this formula's other structure higher. It rests on a stored DFT result in the DFT code's r²SCAN, shifted by a fit to the scale of the DFT code's r²SCAN+rVV10. Only the shift depends on a structure that a learned potential relaxed.", "At its size, the gap in r²SCAN+rVV10 is typically 20 to 40% too narrow, by our tests, and can be under half the real one."]}, "run_times": {"this_property": ["r²SCAN single point, 2 runs (8 atoms): 10 s (40 k-points) and 15 s (200 k-points) on 4 vCPUs (AMD EPYC).", "r²SCAN single point with band energies, 4 runs (8 atoms, 40 k-points): from 8 s (bands at 35 k-points) to 22 s (bands at 108 k-points) on 4 vCPUs (AMD EPYC), summing to 56 s.", "r²SCAN+SOC single point with band energies, 9 runs (8 atoms, 40 k-points): from 10 s (bands at 8 k-points) to 49 s (bands at 129 k-points) on 16 vCPUs, summing to 3.7 min.", "Gaussian-process model of a hybrid's correction to the bands, 4 runs: 2 to 3 s each on 4 vCPUs (AMD EPYC), summing to 9 s.", "HSE06+SOC single point with band energies, 3 runs (8 atoms, 18 k-points, light settings): from 52 s to 67 s (both of those: bands at 20 k-points) on 16 vCPUs (AMD EPYC), summing to 3.0 min.", "HSE06+SOC single point with band energies, 6 runs (8 atoms, 18 k-points, light settings): from 73 s (bands at 13 k-points) to 53 min (bands at 216 k-points) on 16 vCPUs (Intel Xeon), summing to 1.9 h.", "BoltzTraP2, band interpolation and Boltzmann transport, 2 runs (8 atoms, 9 bands): 53 s (648 irreducible k-points) and 60 s (616 irreducible k-points) on 4 vCPUs (Intel Xeon).", "BoltzTraP2, band interpolation and search for valleys (8 atoms, 9 bands, 616 irreducible k-points): 30 s on 4 vCPUs (Intel Xeon).", "Together these used 32 vCPU-hours."]}}